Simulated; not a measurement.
{"material": "amorphous Si₆₈B₃₂ oxide", "family": "silicate glasses and oxynitrides", "design": {"base": "Si", "second": "B", "second_percent": 32, "third": null, "third_percent": 0, "fourth": null, "fourth_percent": 0, "nitrogen": 0}, "nominal_atomic_percent": {"B": 11.27, "O": 64.79, "Si": 23.94}, "method": "One cell of this glass, which learned potentials quenched from the melt and DFT then relaxed. One cell's values scatter about the glass's. Springs kept the hot anions from pairing. So fast a quench leaves more disorder than a real glass has, and the composition may really crystallise or unmix. VASP then calculated the cells in r²SCAN+rVV10 at one k-point, without spin. A cell counts as relaxed if no force is over 0.15 eV/Å. A learned potential proposes how the ions follow a strain or a field, and directions in which it slides are pinned. That can leave one cell's modulus a fifth too high. The moduli are Voigt's averages, an upper bound. Neighbours are counted within 1.32 times the cation's usual distance to its three nearest anions, and their means are over the cations. The mean bond length averages each kind of bond's median. The formation energy is from the elements' crystals and molecules, whose runs had their own cutoff and k-meshes, with no correction. The electrons' responses are plain r²SCAN's. The spectrum is of independent electrons on a finer mesh, with the empty bands raised by HSE06's shift. Tauc's line is fitted where α is 30,000 to 200,000 per cm, and no gap is given where it ends well below the cells' lowest transitions. The index is at 633 nm, from ε∞ in a finite field, with that spectrum's dispersion.", "check_against_measurements": {"summary": "Against measurements on dense films and bulk glasses of oxides and oxynitrides, this method's mean error, and its root-mean-square error in a change, were: density 1% low and 5% (45 cases); Young's modulus 18% low and 21% (29 cases); index 1% high and 3% (34 cases); dielectric constant κ 3% low and 37% (76 cases); Tauc gap 13% low and 23% (31 cases, and 1 with no value). Over amorphous materials of all sorts, they were 1% high and 2% for 50 bond lengths, and 1% high and 13% for 53 coordination numbers. No formation energy or thermal conductivity was compared.", "properties": {"density": {"bar": "met", "least_change_taken_as_resolved": "12%"}, "Young's modulus": {"bar": "missed, with an error in a change of 21% (23% among films), against a bar of 11% and 64% for predicting no change", "least_change_taken_as_resolved": "26%"}, "refractive index": {"bar": "missed, with an error in a change of 4.1% among films, against a bar of 3.5% and 19% for predicting no change", "least_change_taken_as_resolved": "7%"}, "dielectric constant κ": {"bar": "missed, with an error in a change of 37% (45% among films), against a bar of 15% and 90% for predicting no change", "least_change_taken_as_resolved": "57%"}, "Tauc gap": {"bar": "missed, with an error in a change of 23%, against a bar of 9% and 39% for predicting no change", "least_change_taken_as_resolved": "26%"}, "mean bond length": {"bar": "missed, with an error in a change of 2.7% among films, against a bar of 2% and 22% for predicting no change", "least_change_taken_as_resolved": "4%"}, "mean coordination number": {"bar": "missed, with an error in a change of 13% (15% among films), against a bar of 10% and 69% for predicting no change", "least_change_taken_as_resolved": "17%"}}}, "atoms_in_the_cell": {"B": 10, "O": 63, "Si": 24}, "density_g_per_cm3": 2.113, "youngs_modulus_gpa": 58.178, "mean_coordination": 3.706, "mean_bond_length_angstrom": 1.561, "formation_energy_ev_per_atom": -2.862, "bulk_modulus_gpa": 30.516, "shear_modulus_gpa": 24.605, "failures": [], "structure_from_the_learned_potential": {"cubic_cell_side_angstrom": 11.228, "positions_angstrom": {"B": [[7.389, 4.188, 11.027], [0.95, 6.716, 4.064], [3.713, 10.735, 0.992], [8.168, 5.563, 9.05], [9.08, 7.728, 9.65], [10.803, 8.352, 5.159], [9.131, 0.025, 6.047], [8.686, 2.681, 8.528], [1.174, 1.587, 8.866], [10.771, 3.212, 9.408]], "O": [[3.685, 7.314, 0.431], [3.005, 2.643, 6.017], [6.636, 5.595, 5.483], [5.653, 10.648, 4.41], [4.437, 10.906, 2.124], [2.351, 1.293, 9.48], [1.879, 2.819, 0.336], [7.844, 6.723, 2.248], [9.728, 1.133, 5.491], [8.948, 6.39, 9.764], [2.188, 9.896, 8.746], [8.039, 10.612, 5.507], [7.937, 11.047, 2.974], [6.383, 3.313, 0.061], [5.572, 2.138, 8.903], [1.129, 1.026, 5.033], [5.492, 6.505, 3.395], [11.223, 4.232, 10.171], [8.231, 4.609, 0.773], [9.614, 8.284, 10.768], [5.674, 6.983, 7.568], [7.487, 4.578, 9.714], [5.587, 2.157, 6.173], [2.579, 0.242, 0.732], [4.088, 1.42, 4.068], [11.084, 3.053, 3.99], [0.213, 10.12, 10.475], [7.017, 4.393, 3.155], [5.667, 4.352, 7.55], [9.627, 10.72, 7.222], [1.002, 5.407, 3.725], [3.083, 0.081, 6.712], [0.083, 1.96, 9.6], [10.953, 7.191, 4.464], [8.868, 10.721, 10.32], [7.142, 8.658, 3.826], [7.768, 2.656, 7.526], [9.882, 10.072, 1.44], [9.825, 3.43, 8.432], [8.51, 2.015, 9.714], [4.74, 4.02, 4.446], [2.646, 8.776, 6.321], [1.07, 1.616, 7.517], [3.527, 6.924, 9.085], [1.407, 7.81, 10.258], [2.061, 7.532, 4.063], [4.532, 9.265, 7.996], [3.006, 10.1, 4.087], [9.779, 8.405, 6.047], [11.208, 8.767, 8.203], [5.889, 8.334, 1.509], [6.607, 0.755, 10.904], [0.492, 9.379, 4.994], [4.154, 9.825, 0.08], [8.888, 1.245, 1.016], [9.591, 4.947, 3.057], [2.133, 5.385, 10.97], [7.946, 5.733, 7.724], [10.512, 0.705, 3.082], [5.656, 8.062, 10.068], [8.717, 8.446, 8.523], [4.268, 1.927, 11.152], [0.32, 4.341, 1.545]], "Si": [[5.918, 5.097, 4.123], [6.146, 2.804, 7.551], [2.094, 1.329, 6.305], [4.388, 2.593, 5.155], [5.71, 2.056, 10.512], [4.848, 7.809, 8.663], [4.263, 11.079, 3.711], [2.086, 8.987, 4.817], [7.198, 10.242, 4.174], [0.965, 9.128, 9.435], [8.218, 0.876, 10.803], [9.787, 9.119, 7.505], [11.106, 4.406, 3.095], [4.894, 8.387, 0.251], [9.299, 0.173, 2.177], [2.713, 1.567, 11.038], [10.919, 1.499, 4.433], [8.191, 5.142, 2.303], [6.468, 5.673, 7.073], [1.094, 4.211, 0.152], [2.673, 6.825, 10.485], [9.969, 9.814, 11.083], [3.127, 9.848, 7.438], [6.57, 7.571, 2.765]]}}, "structure_relaxed_by_dft": {"cubic_cell_side_angstrom": 11.205, "positions_angstrom": {"B": [[7.376, 4.162, 10.997], [0.953, 6.704, 4.066], [3.698, 10.707, 0.989], [8.176, 5.532, 9.02], [9.074, 7.699, 9.64], [10.777, 8.34, 5.168], [9.106, 0.047, 6.058], [8.653, 2.671, 8.505], [1.148, 1.567, 8.853], [10.735, 3.204, 9.383]], "O": [[3.706, 7.291, 0.428], [2.984, 2.653, 6.008], [6.627, 5.579, 5.456], [5.631, 10.643, 4.414], [4.429, 10.884, 2.116], [2.323, 1.274, 9.468], [1.871, 2.812, 0.337], [7.827, 6.709, 2.24], [9.719, 1.146, 5.499], [8.958, 6.356, 9.742], [2.205, 9.876, 8.736], [8.014, 10.62, 5.51], [7.911, 11.025, 2.97], [6.364, 3.292, 0.051], [5.541, 2.117, 8.876], [1.134, 1.012, 5.015], [5.473, 6.505, 3.378], [11.204, 4.221, 10.14], [8.218, 4.587, 0.767], [9.612, 8.26, 10.755], [5.691, 6.973, 7.545], [7.482, 4.55, 9.682], [5.559, 2.15, 6.145], [2.549, 0.227, 0.745], [4.062, 1.434, 4.042], [11.076, 3.048, 3.98], [0.232, 10.107, 10.47], [6.99, 4.381, 3.132], [5.662, 4.342, 7.531], [9.585, 10.718, 7.241], [1.007, 5.402, 3.703], [3.091, 0.096, 6.702], [0.051, 1.941, 9.58], [10.935, 7.167, 4.493], [8.866, 10.694, 10.294], [7.126, 8.648, 3.834], [7.74, 2.62, 7.498], [9.86, 10.05, 1.447], [9.786, 3.431, 8.411], [8.48, 2.015, 9.698], [4.712, 4.025, 4.427], [2.646, 8.765, 6.315], [1.054, 1.604, 7.501], [3.541, 6.925, 9.06], [1.419, 7.796, 10.242], [2.062, 7.526, 4.059], [4.555, 9.261, 7.968], [2.992, 10.093, 4.082], [9.744, 8.415, 6.047], [11.182, 8.766, 8.197], [5.895, 8.342, 1.506], [6.59, 0.727, 10.874], [0.487, 9.371, 4.998], [4.144, 9.805, 0.069], [8.865, 1.244, 1.01], [9.567, 4.929, 3.057], [2.144, 5.367, 10.93], [7.954, 5.7, 7.691], [10.481, 0.702, 3.086], [5.675, 8.056, 10.043], [8.69, 8.425, 8.522], [4.249, 1.892, 11.128], [0.306, 4.341, 1.531]], "Si": [[5.895, 5.093, 4.098], [6.12, 2.786, 7.528], [2.084, 1.328, 6.294], [4.36, 2.6, 5.134], [5.69, 2.028, 10.488], [4.868, 7.804, 8.637], [4.249, 11.068, 3.699], [2.08, 8.979, 4.814], [7.175, 10.235, 4.181], [0.976, 9.116, 9.421], [8.2, 0.864, 10.774], [9.754, 9.115, 7.51], [11.087, 4.4, 3.085], [4.904, 8.379, 0.245], [9.272, 0.174, 2.176], [2.691, 1.547, 11.026], [10.901, 1.498, 4.429], [8.175, 5.127, 2.292], [6.472, 5.658, 7.046], [1.093, 4.206, 0.147], [2.686, 6.81, 10.46], [9.965, 9.792, 11.069], [3.142, 9.839, 7.426], [6.563, 7.569, 2.763]]}}, "run_times": ["melt and quench on the learned potential PET-MAD-S 1.6, 6 runs (97 to 102 atoms): 2,838 to 7,536 s each on 4 vCPUs (AMD EPYC, Intel Xeon).", "r²SCAN+rVV10 relaxation in VASP, 6 runs (97 to 102 atoms): 224 to 1,117 s each on 16 vCPUs (AMD EPYC, Intel Xeon).", "r²SCAN response to a field in VASP, 4 runs (97 to 102 atoms): 716 to 1,279 s each on 16 vCPUs (AMD EPYC, Intel Xeon).", "r²SCAN+rVV10 force constants in VASP, 4 runs (97 to 102 atoms): 377 to 779 s each on 16 vCPUs (AMD EPYC, Intel Xeon).", "r²SCAN+rVV10 elastic constants in VASP, 6 runs (97 to 102 atoms): 709 to 1,104 s each on 16 vCPUs (AMD EPYC, Intel Xeon).", "HSE06 levels in VASP, 4 runs (97 to 102 atoms): 144 to 156 s each on 16 vCPUs (AMD EPYC, Intel Xeon).", "r²SCAN optical spectrum in VASP, 4 runs (97 to 102 atoms): 311 to 654 s each on 16 vCPUs (AMD EPYC, Intel Xeon).", "r²SCAN response to a field in VASP (again, by damped steps, as the Born charges had missed their sum rule) (102 atoms): 1,024 s on 16 vCPUs (Intel Xeon)."]}